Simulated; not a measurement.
{"formula": "ScSAt", "space_group": "Pmmn", "property": "refractive index and optical absorption", "method": {"name": "r²SCAN+rVV10 by independent particles, moved to HSE06's gap, without excitons, local fields, phonons or spin–orbit coupling", "program": "dft", "known_error": "In our tests on 54 crystals with direct gaps over 1.2 eV, it missed the refractive index measured below the gap by 3% on average, while Abbe numbers were about a quarter too high, and absorption near the edge was often only half the measured."}, "notes": ["Local fields would lower the index and the absorption most for light polarised perpendicular to its layers. In our tests on four layered semiconductors, that index less the one within the layers was 0.2 to 0.6 too high, so a large birefringence may be half the real one, and a small one many times too small or of the wrong sign. If p, d or f levels of At form a band edge, spin–orbit coupling mixes them, which can brighten a weak or forbidden transition, though not one that parity forbids, and can shrink the spread between polarisations.", "The onsets share the error of HSE06's gap. We have no test against measurement on compounds of Po or At, and in our tests on 56 of Tl, Pb or Bi, HSE06 without spin–orbit coupling missed the measured gap by 0.5 eV on average, and was usually too wide.", "The remaining notes are on the crystal's structure and ground state.", "Nearly all the compounds of At from which the hull is built are copies of like elements' compounds, so a missing competing phase is likelier than usual.", "Spin–orbit coupling, left out unless a result names it, is strong in At. In our r²SCAN tests it raised four astatides' formation energies by 0.2 eV per At atom, lowered KAtF₄'s by as much, and narrowed the astatides' gaps by up to 0.9 eV.", "The gap in r²SCAN+rVV10 is typically 20 to 30% too narrow, by our tests.", "With spin–orbit coupling a gap in r²SCAN+rVV10 is usually too narrow, so it needn't be nearer the real one than the gap without."], "caution": "Some of these results are doubtful; see the notes after them.", "structure": {"origin_choice": 2, "cell": {"a": 3.958, "b": 5.063, "c": 9.21}, "sites": [["Sc", "2a", 0.25, 0.25, 0.1072], ["S", "2b", 0.25, 0.75, 0.073], ["At", "2b", 0.25, 0.75, 0.6519]], "relaxed_in": "r²SCAN+rVV10", "starting_structure": "a guess, made by putting other elements into another crystal's structure, with its cell estimated from like compounds, by learned potentials and a fit to DFT's volumes"}, "values": {"refractive_index_at_long_wavelengths": 2.49, "electronic_permittivity": 6.18, "refractive_index_at_589_nm": 2.76, "refractive_index_at_589_nm_by_polarisation": {"along a": 2.95, "along b": 2.66, "along c": 2.67}, "birefringence_at_long_wavelengths": 0.21, "birefringence_at_589_nm": 0.289, "abbe_number": null, "onset_of_direct_absorption_at_1_per_μm_eV": 2.48, "onset_above_band_gap_eV": 0.35, "onset_of_direct_absorption_at_10_per_μm_eV": 2.93, "direct_absorption_at_589_nm_per_μm": 0, "efficiency_of_an_ideal_solar_cell_0.5_μm_thick_by_direct_absorption_percent": 12.1}, "ground_state": {"method": "r²SCAN+rVV10", "program": "dft", "energy_above_hull_meV_per_atom": 0, "magnetic_order": "none"}, "notes_on_the_results": {"notes": ["Every transition is moved up by 0.66 eV, which makes the least direct gap 2.23 eV, as in HSE06. The band gap in HSE06 is 2.13 eV, and without phonons nothing is absorbed between the two.", "The transition across r²SCAN+rVV10's least direct gap, at Γ, is weak: its Kane energy 2|p|²/m is 0.43 eV, as a mean over polarisations (0.00 along a, 1.3 along b and 0.00 along c). The first transition at that point whose mean Kane energy is 1 eV or more lies 0.65 eV higher.", "Some polarisation reaches 1 per μm at 2.27 eV, and at 2.89 eV all of them do, a spread of 0.63 eV. By axis, it is first reached at 2.63 eV along a, 2.27 eV along b and 2.89 eV along c.", "Up to 9 eV, the mean ε₂, smoothed by 0.1 eV, has peaks of 8.1 at 3.1 eV, 7.2 at 4.3 eV, 7.0 at 5.6 eV and 5.7 at 8.1 eV.", "The mean index rises by 0.3188 from 656 to 486 nm, for an Abbe number of 5.5, which doesn't count, since the crystal absorbs at or near those wavelengths.", "Sunlight (AM1.5G) offers 11.8 mA/cm² above the band gap of 2.13 eV, of which a film 500 nm thick on a mirror, with no reflection at its front, absorbs 7.2 by direct transitions. With only the radiative loss of a perfect absorber with that gap, a film's efficiency would be 12.1%.", "Spin–orbit coupling, which is left out, narrows the least direct gap by 0.53 eV, and may move the onsets by as much. The absorption at 589 nm could then be much stronger. A solar cell's efficiency could be far from this one."]}, "run_times": {"this_property": ["HSE06 single point with band energies (6 atoms, 64 k-points, bands at 2 k-points): 32 s on 16 vCPUs (Intel Xeon).", "r²SCAN+rVV10 single point with independent-particle optics, 2 runs (6 atoms, 80 k-points): 33 s (1 k-point for the optics, 23 empty bands) and 4.9 min (43 empty bands, k·p interpolation between the k-points) on 4 vCPUs (Intel Xeon).", "Together these used 30 vCPU-minutes."]}}